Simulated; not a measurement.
{"reaction": "Ir(hfac)(C2H4)2 + H2 → IrH(C2H4)2 + Hhfac", "what": "Exchange of hfac in bis(ethylene)(hexafluoroacetylacetonato)iridium with H2, in the gas", "ligands": {"hfac": "hexafluoroacetylacetonato", "C2H4": "ethylene"}, "about": "Each species is calculated as one uncharged molecule in vacuum, in its lowest form found, whatever its form in a real solid, liquid or vapour. Molecules are chosen to fill series, and some have never been made.", "series": ["Exchange of X in Ir(C2H4)2X with H2, in the gas"], "method": {"program": "The DFT code, in Gaussian basis sets, with all electrons and scalar relativity (X2C).", "structures": "Shapes, conformers and spins were searched with the learned potential OrbMol-v2. The lowest few of each spin were then relaxed in PBE0-D3(BJ), which also gave the harmonic vibrations. That used x2c-TZVPPall on C and H, and the energies' basis on other atoms.", "energies": "Single points on those structures, each with a search for lower electronic states, in x2c-TZVPPall (quadruple zeta from K on) with added diffuse functions, and with no counterpoise correction. Open shells are unrestricted, and so is a singlet where that lowers it. Each species has the spin that is lowest in ωB97M-V, which is the main method. ωB97M(2) is a double hybrid. Its second-order term can fail badly for a partly filled d shell, above all in the first row.", "CCSD(T)": "On restricted Hartree–Fock orbitals, in x2c-TZVPPall, plus MP2's change on going to x2c-QZVPPall with added diffuse functions. Hf to Hg instead have cc-pwCVTZ-PP and cc-pwCVQZ-PP, with core potentials. The valence is correlated, with any shells just under it, and the rest is frozen. It isn't extrapolated to a complete basis.", "thermal_terms": "An ideal gas at 1 bar, of rigid rotors with PBE0-D3(BJ)'s unscaled harmonic vibrations. The entropy of modes under about 100 cm⁻¹ is damped by Grimme's formula. Only one conformer counts, so entropies and free energies of floppy molecules are rough. All the methods share these terms, and the spin–orbit shift.", "charges_and_bond_orders": "Intrinsic charges and spin populations come from the DFT code's own form of intrinsic atomic orbitals, and bond orders are Wiberg–Mayer indices in similar orbitals.", "spin_orbit_coupling": "Its shift is that of self-consistent two-component PBE0, in a triple-zeta basis with spin–orbit core potentials on heavy atoms. A light degenerate radical has its first-order lowering instead, and a free F, Cl or Br atom has its hydride's shift plus that lowering (an atom's from the DFT code's built-in PBE atom)."}, "check_against_measurements": "This reaction counts as unchecked, as the check had too few cases like it. On 30 measured exchange enthalpies (nearly all the mean, per ligand, of replacing all of a centre's halides, methyls or hydrides with HF or water), ωB97M-V is off by a mean of 5 kJ/mol (11%), and passes the marks that were set beforehand.", "check_of_the_search": "Of 139 random reactions that were searched again, with 2.5 times the effort and other random starts, 0 of 263 species and 2 of 32 saddles came out over 4 kJ/mol lower. The largest fall in a barrier was 41 kJ/mol (13%). The reaction enthalpies moved by a mean of 0.1 kJ/mol (0.04%). That leaves out 1 whose repeat hadn't ended.", "products_less_reactants": {"enthalpy_at_298_K_kJ_per_mol": {"ωB97M-V": 151.0, "PBE0-D3(BJ)": 138.4, "r²SCAN-D4": 152.5, "ωB97M(2)": 168.9, "CCSD(T)": 158.5}, "agreement": "The 5 values agree on its sign. They span 30 kJ/mol, or 20% of ωB97M-V's.", "its_parts_kJ_per_mol": {"ωB97M-V electronic energy": 141.7, "spin–orbit shift": 0.5, "PBE0-D3(BJ) zero-point energy": 14.3, "heating to 298 K": -5.5}, "PBE0-D3(BJ)_entropy_at_298_K_J_per_mol_K": 97, "ωB97M-V_Gibbs_energy_at_1_bar_kJ_per_mol": {"298 K": 122, "500 K": 101, "700 K": 81}, "D3(BJ)_dispersion's_part_of_PBE0's_value_kJ_per_mol": 17.6}, "barrier": {"path": "One step, in the reactant's spin, in which one molecule of the co-reactant binds to the centre, and passes a hydrogen to the leaving ligand's donor atom. No other mechanism was searched, and one may be faster. Oxidative addition followed by reductive elimination, a common path on a centre with d electrons to spare, wasn't searched.", "search": "It's the lowest found in 32 tries with the learned potential OrbMol-v2, refined in PBE0-D3(BJ). Only the potential's own saddle, which lies close by, was followed downhill to both sides.", "check_against_measurements": "This kind of step is unchecked, as the check had no such case. A check on 9 measured activation energies (of β-hydride elimination from alkyls of B, Al and Ga, and of the decay of SiH4, Si2H6 and GeH4) missed its marks, as only 5 gave a saddle in PBE0. With ωB97M-V added for such saddles, 9 of the same cases give one, and ωB97M-V is off by a mean of 10 kJ/mol (6.3%), and most on Si2H6, whose saddle lies under its products. Its changes between like molecules are 83% off, and too few are clear for a verdict.", "notes": ["In enthalpy the saddle lies below the separate products, so parting those takes more than this barrier."], "from_the_separate_reactants_to_the_saddle_without_tunnelling": {"enthalpy_at_298_K_kJ_per_mol": {"ωB97M-V": 109.5, "PBE0-D3(BJ)": 90.5, "r²SCAN-D4": 93.1, "ωB97M(2)": 113.4, "CCSD(T)": 114.5}, "agreement": "The 5 values agree on its sign. They span 24 kJ/mol, or 22% of ωB97M-V's.", "its_parts_kJ_per_mol": {"ωB97M-V electronic energy": 107.0, "spin–orbit shift": 0.5, "PBE0-D3(BJ) zero-point energy": 8.6, "heating to 298 K": -6.6}, "PBE0-D3(BJ)_entropy_at_298_K_J_per_mol_K": -102, "ωB97M-V_Gibbs_energy_at_1_bar_kJ_per_mol": {"298 K": 140, "500 K": 162, "700 K": 185}, "D3(BJ)_dispersion's_part_of_PBE0's_value_kJ_per_mol": -5.2}, "saddle_in_PBE0-D3(BJ)": {"imaginary_wavenumber_cm⁻¹": 858, "breaking": [{"bond": "H–H", "length_Å": 1.032, "order": 0.38}, {"bond": "Ir–O", "length_Å": 3.077, "order": 0.06}], "forming": [{"bond": "O–H", "length_Å": 1.288, "order": 0.33}, {"bond": "Ir–H", "length_Å": 1.672, "order": 0.39}], "moving_hydrogen's_intrinsic_charge_e": 0.22, "centre's_intrinsic_charge_e": 0.6, "atoms_Å": "Ir 0.000 0.000 0.000; F -5.416 0.915 2.210; C -4.371 1.663 1.854; F -4.271 2.663 2.725; F -4.631 2.182 0.652; C -3.053 0.868 1.789; O -2.061 1.615 1.615; C -3.128 -0.511 1.945; C -2.093 -1.428 1.779; C -2.344 -2.878 2.232; F -3.558 -3.064 2.749; F -2.213 -3.708 1.194; F -1.447 -3.228 3.153; O -0.952 -1.294 1.285; H -4.082 -0.911 2.245; C 1.494 0.983 -1.094; C 0.244 1.574 -1.360; H 2.208 1.473 -0.440; H 1.948 0.344 -1.845; H -0.020 2.520 -0.901; H -0.258 1.390 -2.303; C 0.570 -1.826 -0.985; C -0.475 -1.250 -1.695; H 0.376 -2.625 -0.278; H 1.588 -1.759 -1.347; H -1.493 -1.603 -1.565; H -0.286 -0.732 -2.628; H 0.115 1.261 1.091; H -0.907 1.197 1.226"}}, "rates": {"method": "Transition-state theory for this one path, with no tunnelling or recrossing, for a free precursor molecule in 100 Pa of the co-reactant. It's capped where the step or its reverse would outrun the collisions of hard spheres 5 Å across. Oxidative addition followed by reductive elimination, a common path on a centre with d electrons to spare, wasn't searched. It's the forward rate alone, in the high-pressure limit, so a small molecule at a reactor's pressure can be far slower, and a surface far faster. The rates aren't checked against measurements, and an error of 10 kJ/mol changes one 8-fold at 300 °C. The methods share their entropies, whose error can be tenfold too, and isn't in the spread.", "200 °C": {"log10_of_the_rate_per_s": {"ωB97M-V": -7.6, "PBE0-D3(BJ)": -5.5, "r²SCAN-D4": -5.7, "ωB97M(2)": -8.0, "CCSD(T)": -8.1}, "spread_across_methods_in_powers_of_ten": 2.7, "in_ωB97M-V": {"set_by": "the saddle", "ΔH_kJ_per_mol": 107, "log10_of_the_prefactor_of_exp(−ΔH/RT)_per_s": 4.3}}, "300 °C": {"log10_of_the_rate_per_s": {"ωB97M-V": -5.4, "PBE0-D3(BJ)": -3.7, "r²SCAN-D4": -3.9, "ωB97M(2)": -5.8, "CCSD(T)": -5.9}, "spread_across_methods_in_powers_of_ten": 2.2, "in_ωB97M-V": {"set_by": "the saddle", "ΔH_kJ_per_mol": 106, "log10_of_the_prefactor_of_exp(−ΔH/RT)_per_s": 4.2}}, "400 °C": {"log10_of_the_rate_per_s": {"ωB97M-V": -4.0, "PBE0-D3(BJ)": -2.5, "r²SCAN-D4": -2.7, "ωB97M(2)": -4.3, "CCSD(T)": -4.3}, "spread_across_methods_in_powers_of_ten": 1.9, "in_ωB97M-V": {"set_by": "the saddle", "ΔH_kJ_per_mol": 106, "log10_of_the_prefactor_of_exp(−ΔH/RT)_per_s": 4.2}}}, "species": [{"species": "Ir(hfac)(C2H4)2", "name": "bis(ethylene)(hexafluoroacetylacetonato)iridium", "formula": "C9H9F6IrO2", "spin": "singlet", "spins_tried": ["singlet", "triplet"], "starts_relaxed": {"by the learned potential": 38, "by DFT, until clearly higher": 5}, "in_PBE0-D3(BJ)": {"bonds_to_the_centre": [{"ligand": "hfac", "count": 1, "binds": "by 2 of its 2 possible donor atoms", "distances_Å": {"Ir–O": [2.048, 2.048]}, "sum_of_those_bonds'_orders": 0.7, "ligand's_intrinsic_charge_e": -0.53}, {"ligand": "C2H4", "count": 2, "binds": "by 2 of its 2 possible donor atoms", "distances_Å": {"Ir–C": [2.094, 2.094]}, "sum_of_those_bonds'_orders": 1.24, "ligand's_intrinsic_charge_e": -0.11}], "angles_degrees": {"C2H4–Ir–C2H4": [96], "C2H4–Ir–O": [86, 87, 177], "O–Ir–O": [91]}, "centre's_charge_e": {"intrinsic": 0.75, "Bader": 0.78}, "dipole_moment_D": 1.23, "highest_filled_level_eV": -6.44, "orbital_gap_eV": 3.53, "zero_point_energy_kJ_per_mol": 467.5, "entropy_at_298_K_J_per_mol_K": 574, "strongest_harmonic_infrared_bands_[cm⁻¹,km/mol]": [[1201, 469], [1227, 160], [1241, 497], [1284, 422], [1673, 322]], "atoms_Å": "Ir 0.000 0.000 0.000; F -3.900 1.736 3.195; C -2.981 2.110 2.305; F -2.179 2.998 2.892; F -3.607 2.717 1.298; C -2.156 0.927 1.776; O -1.294 1.284 0.934; C -2.433 -0.347 2.256; C -1.749 -1.485 1.844; C -2.146 -2.842 2.443; F -3.129 -2.738 3.337; F -2.555 -3.663 1.477; F -1.098 -3.400 3.047; O -0.810 -1.584 1.015; H -3.218 -0.459 2.984; C 1.179 1.681 -0.412; C 0.248 1.494 -1.447; H 0.996 2.433 0.349; H 2.226 1.447 -0.568; H -0.651 2.103 -1.480; H 0.568 1.114 -2.410; C 1.670 -1.220 -0.331; C 0.738 -1.407 -1.365; H 1.738 -1.948 0.472; H 2.582 -0.663 -0.509; H 0.091 -2.279 -1.355; H 0.923 -0.996 -2.350"}}, {"species": "H2", "name": "hydrogen", "formula": "H2", "smiles": "[H][H]", "spin": "singlet"}, {"species": "IrH(C2H4)2", "name": "bis(ethylene)hydridoiridium", "formula": "C4H9Ir", "spin": "singlet", "spins_tried": ["singlet", "triplet"], "starts_relaxed": {"by the learned potential": 38, "by DFT, until clearly higher": 3}, "in_PBE0-D3(BJ)": {"bonds_to_the_centre": [{"ligand": "H", "count": 1, "distances_Å": {"Ir–H": 1.525}, "bond_order": 0.92, "relaxed_force_constant_N_per_m": 357, "ligand's_intrinsic_charge_e": 0.02}, {"ligand": "C2H4", "count": 2, "binds": "by 2 of its 2 possible donor atoms", "distances_Å": {"Ir–C": [2.09, 2.13]}, "sum_of_those_bonds'_orders": 1.16, "ligand's_intrinsic_charge_e": -0.19}], "angles_degrees": {"C2H4–Ir–C2H4": [175], "C2H4–Ir–H": [93]}, "centre's_charge_e": {"intrinsic": 0.35, "Bader": 0.31}, "dipole_moment_D": 0.83, "highest_filled_level_eV": -5.64, "orbital_gap_eV": 4.05, "zero_point_energy_kJ_per_mol": 303.2, "entropy_at_298_K_J_per_mol_K": 354, "strongest_harmonic_infrared_bands_[cm⁻¹,km/mol]": [[432, 24], [983, 20], [1254, 62], [1532, 15], [3092, 16]], "atoms_Å": "Ir 0.000 0.000 0.000; H -0.621 1.202 -0.704; C 0.423 -1.398 -1.496; C 0.909 -0.153 -1.920; H 1.107 -2.124 -1.054; H -0.478 -1.828 -1.918; H 0.383 0.406 -2.683; H 1.962 0.092 -1.824; C 0.052 0.479 2.034; C -1.231 0.777 1.554; H 0.228 -0.456 2.566; H 0.772 1.262 2.249; H -2.056 0.091 1.718; H -1.525 1.806 1.387"}}, {"species": "Hhfac", "name": "hexafluoroacetylacetone (enol)", "formula": "C5H2F6O2", "smiles": "O=C(/C=C(\\O)C(F)(F)F)C(F)(F)F", "spin": "singlet"}], "run_times": ["search over shapes, conformers and spins, with the learned potential OrbMol-v2, 4 runs (2 to 27 atoms): 10 to 294 s each on 4 vCPUs (AMD EPYC, Intel Xeon).", "PBE0-D3(BJ) relaxations and vibrations, in the DFT code (27 atoms): 994 s on 16 vCPUs (AMD EPYC).", "single points in four functionals, with PBE0's charges and bond orders, in the DFT code, 2 runs (27 to 29 atoms): 319 to 345 s each on 16 vCPUs (AMD EPYC).", "PBE0-D3(BJ) relaxations and vibrations, in the DFT code (2 atoms): 3 s on 4 vCPUs (AMD EPYC).", "single points in four functionals, with PBE0's charges and bond orders, in the DFT code (2 atoms): 10 s on 4 vCPUs (AMD EPYC).", "PBE0-D3(BJ) relaxations and vibrations, in the DFT code, 2 runs (14 to 15 atoms): 81 to 262 s each on 8 vCPUs (AMD EPYC).", "single points in four functionals, with PBE0's charges and bond orders, in the DFT code, 2 runs (14 to 15 atoms): 58 to 244 s each on 8 vCPUs (AMD EPYC).", "PBE0 single points without and with spin–orbit coupling, in the DFT code, 2 runs (27 to 29 atoms): 18 s each on 16 vCPUs (AMD EPYC).", "CCSD(T) in a triple-zeta basis, and MP2 in a quadruple-zeta one, in the DFT code, 2 runs (27 to 29 atoms): 122 to 135 s each on one H200.", "PBE0 single points without and with spin–orbit coupling, in the DFT code, 2 runs (2 to 14 atoms): 3 to 14 s each on 4 vCPUs (AMD EPYC).", "CCSD(T) in a triple-zeta basis, and MP2 in a quadruple-zeta one, in the DFT code (2 atoms): 3 s on 4 vCPUs (AMD EPYC).", "CCSD(T) in a triple-zeta basis, and MP2 in a quadruple-zeta one, in the DFT code, 2 runs (14 to 15 atoms): 85 to 618 s each on 16 vCPUs (AMD EPYC).", "PBE0 single points without and with spin–orbit coupling, in the DFT code (15 atoms): 8 s on 8 vCPUs (AMD EPYC).", "search for the saddle point, with the learned potential OrbMol-v2 (29 atoms): 580 s on 4 vCPUs (AMD EPYC).", "PBE0-D3(BJ) saddle search and vibrations, in the DFT code (29 atoms): 347 s on 16 vCPUs (AMD EPYC)."]}